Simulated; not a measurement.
{"formula": "SrPb2MnBr8", "space_group": "P2/m", "property": "band gap", "method": {"name": "HSE06, without phonons or spin–orbit coupling, but for the values that name the coupling", "program": "dft", "known_error": "In our tests on 44 magnetic insulators of 3d metals, HSE06 missed the measured gap, mostly an edge of absorption, by 0.7 eV on average, and was usually too wide."}, "notes": ["Whether the gap is direct is judged in the zone of the magnetic cell, which is twice as large as the crystal's primitive cell and folds its bands.", "Excitations within a partly filled d shell can absorb light far below this gap.", "That is with the moments along c, and is only an estimate, since a magnet's band edges may be other states in the two methods.", "The remaining notes are on the crystal's structure and ground state.", "r²SCAN+U+rVV10 can choose the wrong magnetic order, or give one to a crystal that really has none."], "structure": {"cell": {"a": 6.622, "b": 8.728, "c": 6.983, "beta": 90.39}, "sites": [["Sr", "1a", 0, 0, 0], ["Pb", "2l", 0.5, 0.2636, 0.5], ["Mn", "1b", 0, 0.5, 0], ["Br", "2m", 0.2504, 0, 0.6419], ["Br", "2n", 0.2228, 0.5, 0.6731], ["Br", "4o", 0.2397, 0.2761, 0.1417]], "relaxed_in": "r²SCAN+U+rVV10 (U = 1.7 eV on Mn)", "starting_structure": "a calculated one from the Alexandria database"}, "values": {"band_gap_eV": 3.87, "gap_type": "direct", "least_direct_gap_eV": 3.87, "band_gap_with_spin_orbit_eV": 3.19, "sizes_of_the_largest_moments_within_atomic_spheres_μB": {"Mn": 4.57}}, "ground_state": {"method": "r²SCAN+U+rVV10", "program": "dft", "energy_above_hull_meV_per_atom": 59, "band_gap_eV": 3.41, "band_gap_with_spin_orbit_eV": 2.73, "magnetic_order": "antiferromagnetic"}, "notes_on_the_results": {"notes": ["The gap with spin–orbit coupling is HSE06's, less the 0.68 eV that the coupling takes from the gap in r²SCAN+U+rVV10 on this structure."]}, "run_times": {"this_property": ["HSE06 single point with band energies (24 atoms, 8 k-points, bands at 5 k-points, spin-polarised): 44 s on 32 vCPUs (AMD EPYC).", "PBEsol+U single point (24 atoms, 5 k-points, spin-polarised): 10 s on 4 vCPUs (Intel Xeon).", "HSE06 single point (24 atoms, 8 k-points, spin-polarised): 29 s on 32 vCPUs (Intel Xeon).", "Together these used 40 vCPU-minutes."]}}